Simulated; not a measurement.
{"formula": "NaS2", "space_group": "I-42d", "property": "point defect", "of": {"defect": "P on S's site", "site": ["S", "16e", 0.1171, 0.6468, 0.6483]}, "method": {"name": "HSE06 supercell at one k-point, with the atoms held where r²SCAN left them after a search in PBEsol, and corrected for its size", "program": "VASP 6.6.1, with our DFT code for the band gap and the permittivities, and pydefect 0.10.1 for the correction", "known_error": "Only two deep acceptors' levels were checked, which were 0.06 and 0.13 eV deeper than measured; it binds localised holes less deeply than our study in r²SCAN, by up to 2 eV in the widest gaps."}, "notes": ["Charges from +1 to −1 were calculated, in a supercell of 48 atoms whose images lie 9.6 Å apart. There, at one mean-value k-point, away from Γ, VASP relaxed eleven defect structures with PBEsol, and then, with r²SCAN, the best at each charge that the defect held. A relaxation stops, often at its first step in the second functional, once it is predicted to gain under 4 meV more in the first or 8 meV in the second, and that gain is counted. One that runs out of steps may have up to 50 meV left. The size correction (after Kumagai and Oba) uses a static permittivity of 8.0 to 8.7 by axis. Of two sites it is on the one that is lowest at a charge of −1, by 1.43 eV in PBEsol. Its other charges were started only there, and on another site its levels may differ.", "Only the nearest neighbours are listed, so longer bonds may be left out.", "The remaining notes are on the crystal's structure and ground state.", "The gap in r²SCAN is typically 20 to 30% too narrow, by our tests."], "caution": "Some of these results are doubtful; see the notes after them.", "values": {"host_band_gap_eV": 3.09, "stable_charges": [1, 0, -1], "transition_levels": [{"charges": "+1/0", "above_valence_band_eV": 0.77, "below_conduction_band_eV": 2.32}, {"charges": "0/-1", "above_valence_band_eV": 1.34, "below_conduction_band_eV": 1.76}]}, "structure": {"cell": {"a": 9.622, "c": 11.714}, "sites": [["Na", "8c", 0, 0, 0.1747], ["Na", "8d", 0.2708, 0.25, 0.125], ["S", "16e", 0.0325, 0.2531, 0.2968], ["S", "16e", 0.1171, 0.6468, 0.6483]], "relaxed_in": "r²SCAN", "starting_structure": "a measured one from the Crystallography Open Database"}, "ground_state": {"method": "r²SCAN", "program": "our DFT code", "energy_above_hull_meV_per_atom": 0, "magnetic_order": "none"}, "notes_on_the_results": {"notes": ["VASP then ran HSE06 on four of the defect's structures and on the perfect cell, with the atoms held. Those are the states that were stable in r²SCAN or might become so, and the hybrid hasn't tested any other charge. The valence-band top is the perfect cell's highest level, moved by r²SCAN's step from its k-point to the true top, and the gap of 3.1 eV is HSE06's by our DFT code.", "As the Fermi level rises through the gap, the defect's charge goes from +1 to 0, then −1. (+1/0) lies 0.77 eV above the valence-band top and 2.32 eV below the conduction-band bottom. (0/−1) lies 1.34 eV above the valence-band top and 1.76 eV below the conduction-band bottom.", "Counting from the valence-band top, the study from r²SCAN's energies, in the same gap, has (+1/0) unsettled at 0.36 eV; (0/−1) at 1.63 eV. That study's energy at a charge of 0 isn't plain r²SCAN's, whose self-interaction tends to spread a carrier. The trapped hole's energy is taken from its orbital, as calculated in the same structure without that carrier.", "At a charge of −1, it has 3 S at 2.05 to 2.18 Å, where S had 2 S at 2.07 Å, and lies 0.8 Å off the site, and 2 S atoms have moved 1.0 to 1.1 Å off their sites. At a charge of 0, with one unpaired electron and 76% of the atoms' spin on two S, it has 3 S at 2.05 to 2.19 Å, where S had 2 S at 2.07 Å, and lies 0.8 Å off the site, and 2 S atoms have moved 0.9 to 1.2 Å off their sites. At a charge of +1, it has 3 S at 2.01 to 2.18 Å, where S had 2 S at 2.07 Å, and lies 0.4 Å off the site, and one S atom has moved 1.0 Å towards the defect's site.", "At a charge of −1, HSE06 leaves a force of 0.8 eV/Å, net of any in the perfect cell, on an atom, so that state might gain up to some tenths of an eV by relaxing. With self-interaction taken out, the study in r²SCAN traps a hole 1.63 eV from the valence-band top, at a charge of 0. Methods can differ by half an eV or more on such a carrier, even on one structure.", "In the study in r²SCAN, the last hole at a charge of +1 is bound hardly more deeply, if at all, than one that traps itself in the perfect crystal, which gains 0.40 eV with its self-interaction avoided. So it may belong or pass to the host, and that charge may not be stable. HSE06 often makes so wide a gap too narrow, by a few tenths of an eV or, in the widest, by over 2 eV, so levels may lie further from one edge or both than is given, and one just inside the true gap may be missed."]}, "run_times": {"this_property": ["Our DFT code, r²SCAN single point (24 atoms, 16 k-points): 11 s on 4 vCPUs (Intel Xeon).", "Our DFT code, HSE06 single point with band energies (24 atoms, 16 k-points, bands at 5 k-points): 3.3 min on 16 vCPUs (Intel Xeon).", "Our DFT code, r²SCAN single point with band energies (24 atoms, 45 k-points, bands at 4 k-points): 13 s on 4 vCPUs (Intel Xeon).", "Our DFT code, r²SCAN DFPT Γ-point phonons, permittivity and Born charges with their ground state (24 atoms, 3×3×3 k-mesh, further k-points of its own for the field's response): 56 s on 16 vCPUs (Intel Xeon).", "pydefect, finite-size charge corrections, 27 runs: 2 to 3 s each on 4 vCPUs (Intel Xeon), summing to 58 s.", "Its runs, timed or not, include those on the perfect crystal, and the semilocal search for the defect's structures."]}}